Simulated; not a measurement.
{"series": "Loss of Cl from MoCl3Z2 as a radical, in the gas", "what_changes": "the ligand Z, which stays", "about": "These values are gathered from the members' own records, and the series may have further members that aren't given here. A pair of members is compared in the methods that have both. The methods disagree on it if two put it in opposite orders, each by more than any stated margin, and it's otherwise too close to tell if one is within that margin. Signs are counted likewise. A percentage is null where the mean size is within the margin. Agreement between methods doesn't show that they're right.", "quantities": [{"quantity": "the reaction's enthalpy at 298 K, in kJ/mol", "methods_and_checks": ["Single points, in Gaussian bases, on PBE0-D3(BJ) structures, with shared vibrational and spin–orbit terms. CCSD(T) is in a triple-zeta basis, with MP2's correction to quadruple zeta. A member may never have been made. The check that follows covers only the members that are marked as within it. On 30 measured transition metals' bond enthalpies (nearly all to F, Cl or methyl, and none of them to Zr or Hf), ωB97M-V is off by a mean of 18 kJ/mol (4.8%), and passes the marks that were set beforehand."], "members": [{"member": "MoF2Cl3 (Z = F)", "note": "It's within the check.", "ωB97M-V": 212.6, "PBE0-D3(BJ)": 225.7, "r²SCAN-D4": 255.8, "ωB97M(2)": 228.9, "CCSD(T)": 216.0}, {"member": "MoCl3(NH2)2 (Z = NH2, amido)", "note": "It's within the check.", "ωB97M-V": 271.1, "PBE0-D3(BJ)": 283.2, "r²SCAN-D4": 305.9, "ωB97M(2)": 290.6, "CCSD(T)": 281.5}, {"member": "MoCl3(NMe2)2 (Z = NMe2, dimethylamido)", "note": "It's within the check. The methods disagree on the spin of MoCl2(NMe2)2: the triplet is lower in PBE0-D3(BJ) and r²SCAN-D4. Every value is for the singlet. Its own record has more doubts.", "ωB97M-V": 262.2, "PBE0-D3(BJ)": 284.8, "r²SCAN-D4": 315.2, "ωB97M(2)": 275.2, "CCSD(T)": 275.7}, {"member": "MoCl3(OH)2 (Z = OH, hydroxo)", "note": "It's within the check.", "ωB97M-V": 230.9, "PBE0-D3(BJ)": 242.9, "r²SCAN-D4": 268.8, "ωB97M(2)": 247.9, "CCSD(T)": 236.1}, {"member": "MoCl3(OiPr)2 (Z = OiPr, isopropoxo)", "note": "It's within the check.", "ωB97M-V": 260.4, "PBE0-D3(BJ)": 274.9, "r²SCAN-D4": 298.6, "ωB97M(2)": 282.1, "CCSD(T)": 270.1}], "agreement": {"margin": 4.0, "all methods": {"on_each_member's_sign": {"agree": 5, "disagree": 0}, "on_each_pair's_order": {"agree": 8, "disagree": 2}}, "PBE0-D3(BJ) against ωB97M-V": {"on_each_member's_sign": {"agree": 5, "disagree": 0}, "on_each_pair's_order": {"agree": 8, "disagree": 0, "too_close_to_tell": 2}, "mean_difference": 14.9, "mean_absolute_difference_as_percent_of_the_mean_size": 6.0, "mean_absolute_difference_in_changes_between_members_as_percent_of_their_mean_size": 15.9}, "r²SCAN-D4 against ωB97M-V": {"on_each_member's_sign": {"agree": 5, "disagree": 0}, "on_each_pair's_order": {"agree": 8, "disagree": 1, "too_close_to_tell": 1}, "mean_difference": 41.4, "mean_absolute_difference_as_percent_of_the_mean_size": 16.7, "mean_absolute_difference_in_changes_between_members_as_percent_of_their_mean_size": 28.1}, "ωB97M(2) against ωB97M-V": {"on_each_member's_sign": {"agree": 5, "disagree": 0}, "on_each_pair's_order": {"agree": 9, "disagree": 0, "too_close_to_tell": 1}, "mean_difference": 17.5, "mean_absolute_difference_as_percent_of_the_mean_size": 7.1, "mean_absolute_difference_in_changes_between_members_as_percent_of_their_mean_size": 13.9}, "CCSD(T) against ωB97M-V": {"on_each_member's_sign": {"agree": 5, "disagree": 0}, "on_each_pair's_order": {"agree": 9, "disagree": 0, "too_close_to_tell": 1}, "mean_difference": 8.44, "mean_absolute_difference_as_percent_of_the_mean_size": 3.4, "mean_absolute_difference_in_changes_between_members_as_percent_of_their_mean_size": 17.1}}}, {"quantity": "the length of the bond that breaks, in Å", "methods_and_checks": ["Relaxed in PBE0-D3(BJ), in the DFT code. On 33 measured gas-phase bond lengths, PBE0-D3(BJ) is off by a mean of 0.009 Å (0.5%), and passes the marks that were set beforehand."], "members": [{"member": "MoF2Cl3 (Z = F)", "PBE0-D3(BJ)": 2.288}, {"member": "MoCl3(NH2)2 (Z = NH2, amido)", "PBE0-D3(BJ)": 2.305}, {"member": "MoCl3(NMe2)2 (Z = NMe2, dimethylamido)", "PBE0-D3(BJ)": 2.357}, {"member": "MoCl3(OH)2 (Z = OH, hydroxo)", "PBE0-D3(BJ)": 2.376}, {"member": "MoCl3(OiPr)2 (Z = OiPr, isopropoxo)", "PBE0-D3(BJ)": 2.376}]}]}